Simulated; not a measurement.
{"reaction": "SiCl3(NiPr2) → SiCl3(NHiPr) + propene", "what": "Loss of an alkene from NiPr2 in trichloro(diisopropylamino)silane, in the gas", "ligands": {"NiPr2": "diisopropylamido", "NHiPr": "isopropylamido"}, "about": "Each species is calculated as one uncharged molecule in vacuum, in its lowest form found, whatever its form in a real solid, liquid or vapour. Molecules are chosen to fill series, and some have never been made.", "series": ["Loss of an alkene from NiPr2 in MCl3(NiPr2), in the gas", "Loss of an alkene from X in SiCl3X, in the gas", "Loss of an alkene from NiPr2 in Si(NiPr2)Z3, in the gas"], "method": {"program": "The DFT code, in Gaussian basis sets, with all electrons and scalar relativity (X2C).", "structures": "Shapes, conformers and spins were searched with the learned potential OrbMol-v2. The lowest few of each spin were then relaxed in PBE0-D3(BJ), which also gave the harmonic vibrations. That used x2c-TZVPPall on C and H, and the energies' basis on other atoms.", "energies": "Single points on those structures, each with a search for lower electronic states, in x2c-TZVPPall (quadruple zeta from K on) with added diffuse functions, and with no counterpoise correction. Open shells are unrestricted, and so is a singlet where that lowers it. Each species has the spin that is lowest in ωB97M-V, which is the main method. ωB97M(2) is a double hybrid.", "CCSD(T)": "On restricted Hartree–Fock orbitals, in x2c-TZVPPall, plus MP2's change on going to x2c-QZVPPall with added diffuse functions. Hf to Hg instead have cc-pwCVTZ-PP and cc-pwCVQZ-PP, with core potentials. The valence is correlated, with any shells just under it, and the rest is frozen. It isn't extrapolated to a complete basis.", "thermal_terms": "An ideal gas at 1 bar, of rigid rotors with PBE0-D3(BJ)'s unscaled harmonic vibrations. The entropy of modes under about 100 cm⁻¹ is damped by Grimme's formula. Only one conformer counts, so entropies and free energies of floppy molecules are rough. All the methods share these terms, and the spin–orbit shift.", "charges_and_bond_orders": "Intrinsic charges and spin populations come from the DFT code's own form of intrinsic atomic orbitals, and bond orders are Wiberg–Mayer indices in similar orbitals.", "spin_orbit_coupling": "Only degenerate radicals' first-order lowering is counted, from their PBE0 orbitals, or for a free atom from the DFT code's built-in PBE atom."}, "check_against_measurements": "This kind of step is unchecked, as the check had no such case. On 16 measured enthalpies of reductive elimination (of H2, CH4, SiH4 or a halogen, mostly from groups 13 and 14), ωB97M-V is off by a mean of 11 kJ/mol (3.7%), and passes the marks that were set beforehand.", "check_of_the_search": "Of 139 random reactions that were searched again, with 2.5 times the effort and other random starts, 0 of 263 species and 2 of 32 saddles came out over 4 kJ/mol lower. The largest fall in a barrier was 41 kJ/mol (13%). The reaction enthalpies moved by a mean of 0.1 kJ/mol (0.04%). That leaves out 1 whose repeat hadn't ended.", "products_less_reactants": {"enthalpy_at_298_K_kJ_per_mol": {"ωB97M-V": 60.1, "PBE0-D3(BJ)": 67.7, "r²SCAN-D4": 57.1, "ωB97M(2)": 61.8, "CCSD(T)": 58.0}, "agreement": "The 5 values agree on its sign. They span 11 kJ/mol, or 18% of ωB97M-V's.", "its_parts_kJ_per_mol": {"ωB97M-V electronic energy": 71.2, "spin–orbit shift": 0.0, "PBE0-D3(BJ) zero-point energy": -14.3, "heating to 298 K": 3.3}, "PBE0-D3(BJ)_entropy_at_298_K_J_per_mol_K": 201, "ωB97M-V_Gibbs_energy_at_1_bar_kJ_per_mol": {"298 K": 0, "500 K": -41, "700 K": -81}, "D3(BJ)_dispersion's_part_of_PBE0's_value_kJ_per_mol": 25.6}, "barrier": {"path": "One step, in the reactant's spin, in which a hydrogen moves from the alkyl group's second carbon to the ligand's donor atom, whose bond to that group breaks. No other mechanism was searched, and one may be faster.", "search": "It's the lowest found in 24 tries with the learned potential OrbMol-v2, refined in PBE0-D3(BJ). Only the potential's own saddle, which lies close by, was followed downhill to both sides.", "check_against_measurements": "This kind of step is unchecked, as the check had no such case. A check on 9 measured activation energies (of β-hydride elimination from alkyls of B, Al and Ga, and of the decay of SiH4, Si2H6 and GeH4) missed its marks, as only 5 gave a saddle in PBE0. With ωB97M-V added for such saddles, 9 of the same cases give one, and ωB97M-V is off by a mean of 10 kJ/mol (6.3%), and most on Si2H6, whose saddle lies under its products. Its changes between like molecules are 83% off, and too few are clear for a verdict.", "from_the_separate_reactants_to_the_saddle_without_tunnelling": {"enthalpy_at_298_K_kJ_per_mol": {"ωB97M-V": 284.9, "PBE0-D3(BJ)": 271.9, "r²SCAN-D4": 250.3, "ωB97M(2)": 286.1, "CCSD(T)": 286.1}, "agreement": "The 5 values agree on its sign. They span 36 kJ/mol, or 13% of ωB97M-V's.", "its_parts_kJ_per_mol": {"ωB97M-V electronic energy": 307.0, "spin–orbit shift": 0.0, "PBE0-D3(BJ) zero-point energy": -23.2, "heating to 298 K": 1.1}, "PBE0-D3(BJ)_entropy_at_298_K_J_per_mol_K": 13, "ωB97M-V_Gibbs_energy_at_1_bar_kJ_per_mol": {"298 K": 281, "500 K": 279, "700 K": 277}, "D3(BJ)_dispersion's_part_of_PBE0's_value_kJ_per_mol": 0.1}, "saddle_in_PBE0-D3(BJ)": {"imaginary_wavenumber_cm⁻¹": 1647, "breaking": [{"bond": "C–H", "length_Å": 1.271, "order": 0.51}, {"bond": "N–C", "length_Å": 2.281, "order": 0.34}], "forming": [{"bond": "N–H", "length_Å": 1.509, "order": 0.27}], "moving_hydrogen's_intrinsic_charge_e": 0.3, "centre's_intrinsic_charge_e": 1.19, "atoms_Å": "Si 0.000 0.000 0.000; Cl -1.224 0.104 -1.646; Cl 1.137 1.713 -0.009; Cl -1.247 0.188 1.634; C -0.562 -3.164 0.473; C 0.751 -2.690 -0.133; C 0.805 -3.004 -1.624; N 1.043 -1.292 0.117; C 2.439 -0.933 1.884; C 3.492 -0.883 0.953; C 2.147 -2.088 2.748; H -1.409 -2.680 -0.020; H -0.620 -2.933 1.537; H -0.676 -4.244 0.350; H 1.563 -3.269 0.334; H 1.755 -2.679 -2.049; H 0.002 -2.491 -2.156; H 0.697 -4.078 -1.791; H 1.925 -0.009 2.124; H 3.910 0.089 0.717; H 4.172 -1.727 0.914; H 2.531 -1.045 0.138; H 2.719 -1.937 3.674; H 2.483 -3.027 2.311; H 1.094 -2.148 3.017"}}, "rates": {"method": "Transition-state theory for this one path, with no tunnelling or recrossing. It's capped where the step or its reverse would outrun the collisions of hard spheres 5 Å across. It's the forward rate alone, in the high-pressure limit, so a small molecule at a reactor's pressure can be far slower, and a surface far faster. The rates aren't checked against measurements, and an error of 10 kJ/mol changes one 8-fold at 300 °C. The methods share their entropies, whose error can be tenfold too, and isn't in the spread.", "200 °C": {"log10_of_the_rate_per_s": {"ωB97M-V": -17.8, "PBE0-D3(BJ)": -16.4, "r²SCAN-D4": -14.0, "ωB97M(2)": -18.0, "CCSD(T)": -18.0}, "spread_across_methods_in_powers_of_ten": 4.0, "in_ωB97M-V": {"set_by": "the saddle", "ΔH_kJ_per_mol": 286, "log10_of_the_prefactor_of_exp(−ΔH/RT)_per_s": 13.7}}, "300 °C": {"log10_of_the_rate_per_s": {"ωB97M-V": -12.3, "PBE0-D3(BJ)": -11.1, "r²SCAN-D4": -9.1, "ωB97M(2)": -12.4, "CCSD(T)": -12.4}, "spread_across_methods_in_powers_of_ten": 3.3, "in_ωB97M-V": {"set_by": "the saddle", "ΔH_kJ_per_mol": 286, "log10_of_the_prefactor_of_exp(−ΔH/RT)_per_s": 13.8}}, "400 °C": {"log10_of_the_rate_per_s": {"ωB97M-V": -8.4, "PBE0-D3(BJ)": -7.4, "r²SCAN-D4": -5.7, "ωB97M(2)": -8.5, "CCSD(T)": -8.5}, "spread_across_methods_in_powers_of_ten": 2.8, "in_ωB97M-V": {"set_by": "the saddle", "ΔH_kJ_per_mol": 286, "log10_of_the_prefactor_of_exp(−ΔH/RT)_per_s": 13.9}}}, "species": [{"species": "SiCl3(NiPr2)", "name": "trichloro(diisopropylamino)silane", "formula": "C6H14Cl3NSi", "spin": "singlet", "starts_relaxed": {"by the learned potential": 32, "by DFT, until clearly higher": 1}, "in_PBE0-D3(BJ)": {"bonds_to_the_centre": [{"ligand": "Cl", "count": 1, "distances_Å": {"Si–Cl": 2.037}, "bond_order": 0.89, "relaxed_force_constant_N_per_m": 286, "ligand's_intrinsic_charge_e": -0.29}, {"ligand": "Cl", "count": 2, "distances_Å": {"Si–Cl": 2.05}, "bond_order": 0.85, "relaxed_force_constant_N_per_m": 267, "ligand's_intrinsic_charge_e": -0.32}, {"ligand": "NiPr2", "count": 1, "distances_Å": {"Si–N": 1.68}, "bond_order": 0.91, "relaxed_force_constant_N_per_m": 492, "ligand's_intrinsic_charge_e": -0.28}], "angles_degrees": {"Cl–Si–Cl": [105, 107], "Cl–Si–N": [112, 113]}, "centre's_charge_e": {"intrinsic": 1.22, "Bader": 3.01}, "dipole_moment_D": 3.07, "highest_filled_level_eV": -7.0, "orbital_gap_eV": 6.67, "zero_point_energy_kJ_per_mol": 529.9, "entropy_at_298_K_J_per_mol_K": 505, "strongest_harmonic_infrared_bands_[cm⁻¹,km/mol]": [[578, 177], [603, 162], [1032, 98], [1242, 114], [3130, 86]], "atoms_Å": "Si 0.000 0.000 0.000; Cl -1.550 -0.400 -1.259; Cl 1.030 1.587 -0.787; Cl -0.802 0.699 1.752; C -0.341 -3.411 0.177; C 0.912 -2.680 -0.282; C 1.084 -2.718 -1.793; N 1.004 -1.321 0.263; C 2.130 -1.044 1.172; C 3.474 -1.181 0.473; C 2.048 -1.871 2.446; H -1.242 -2.956 -0.237; H -0.420 -3.394 1.264; H -0.312 -4.452 -0.151; H 1.763 -3.215 0.146; H 2.007 -2.217 -2.088; H 0.254 -2.228 -2.301; H 1.127 -3.752 -2.143; H 2.035 0.006 1.471; H 4.281 -0.900 1.151; H 3.657 -2.209 0.152; H 3.517 -0.534 -0.403; H 2.853 -1.594 3.128; H 2.146 -2.939 2.239; H 1.095 -1.705 2.950"}}, {"species": "SiCl3(NHiPr)", "name": "trichloro(isopropylamino)silane", "formula": "C3H8Cl3NSi", "spin": "singlet", "starts_relaxed": {"by the learned potential": 24, "by DFT, until clearly higher": 3}, "in_PBE0-D3(BJ)": {"bonds_to_the_centre": [{"ligand": "Cl", "count": 2, "distances_Å": {"Si–Cl": 2.044}, "bond_order": 0.86, "relaxed_force_constant_N_per_m": 270, "ligand's_intrinsic_charge_e": -0.32}, {"ligand": "Cl", "count": 1, "distances_Å": {"Si–Cl": 2.033}, "bond_order": 0.9, "relaxed_force_constant_N_per_m": 295, "ligand's_intrinsic_charge_e": -0.3}, {"ligand": "NHiPr", "count": 1, "distances_Å": {"Si–N": 1.673}, "bond_order": 0.91, "relaxed_force_constant_N_per_m": 516, "ligand's_intrinsic_charge_e": -0.3}], "angles_degrees": {"Cl–Si–Cl": [105, 109, 110], "Cl–Si–N": [108, 112, 113]}, "centre's_charge_e": {"intrinsic": 1.24, "Bader": 3.02}, "dipole_moment_D": 2.78, "highest_filled_level_eV": -7.57, "orbital_gap_eV": 7.15, "zero_point_energy_kJ_per_mol": 306.3, "entropy_at_298_K_J_per_mol_K": 442, "strongest_harmonic_infrared_bands_[cm⁻¹,km/mol]": [[584, 192], [613, 172], [1156, 89], [1198, 72], [1444, 86]], "atoms_Å": "Si 0.000 0.000 0.000; Cl 1.195 -0.745 -1.481; Cl -1.784 0.566 -0.793; Cl -0.287 -1.557 1.290; C 1.767 1.729 2.913; C 1.952 1.344 1.455; C 2.946 2.250 0.747; N 0.671 1.332 0.758; H 2.719 1.706 3.447; H 1.364 2.743 2.991; H 1.072 1.049 3.407; H 2.337 0.320 1.420; H 2.587 3.283 0.749; H 3.081 1.938 -0.289; H 3.916 2.232 1.247; H 0.195 2.219 0.710"}}, {"species": "propene", "name": "propene", "formula": "C3H6", "smiles": "C=CC", "spin": "singlet"}], "run_times": ["search over shapes, conformers and spins, with the learned potential OrbMol-v2, 3 runs (9 to 25 atoms): 18 to 349 s each on 4 vCPUs (AMD EPYC).", "PBE0-D3(BJ) relaxations and vibrations, in the DFT code (25 atoms): 222 s on 16 vCPUs (AMD EPYC).", "single points in four functionals, with PBE0's charges and bond orders, in the DFT code, 2 runs (25 atoms): 103 to 127 s each on 16 vCPUs (AMD EPYC, Intel Xeon).", "PBE0-D3(BJ) relaxations and vibrations, in the DFT code (16 atoms): 195 s on 8 vCPUs (AMD EPYC).", "single points in four functionals, with PBE0's charges and bond orders, in the DFT code (16 atoms): 97 s on 8 vCPUs (AMD EPYC).", "PBE0-D3(BJ) relaxations and vibrations, in the DFT code (9 atoms): 12 s on 4 vCPUs (AMD EPYC).", "single points in four functionals, with PBE0's charges and bond orders, in the DFT code (9 atoms): 27 s on 4 vCPUs (AMD EPYC).", "CCSD(T) in a triple-zeta basis, and MP2 in a quadruple-zeta one, in the DFT code, 2 runs (25 atoms): 31 to 41 s each on one H200.", "CCSD(T) in a triple-zeta basis, and MP2 in a quadruple-zeta one, in the DFT code (16 atoms): 276 s on 16 vCPUs (AMD EPYC).", "CCSD(T) in a triple-zeta basis, and MP2 in a quadruple-zeta one, in the DFT code (9 atoms): 7 s on 8 vCPUs (AMD EPYC).", "search for the saddle point, with the learned potential OrbMol-v2 (25 atoms): 951 s on 4 vCPUs (AMD EPYC).", "PBE0-D3(BJ) saddle search and vibrations, in the DFT code (25 atoms): 135 s on 16 vCPUs (AMD EPYC)."]}